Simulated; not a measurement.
{"formula": "Sr4Bi3", "space_group": "I-43d", "property": "surface energy and work function", "of": {"face": "(1 1 0)", "termination": "half a plane of Sr, with Bi at 0.89 Å beneath it as cut"}, "method": {"name": "r²SCAN+rVV10 on a slab", "program": "dft", "known_error": "In our r²SCAN tests, work functions were 0.2 eV too low on average and up to 0.7 (37 faces of 16 crystals), and five elements' mean surface energies within 21% of measurement; compounds' are untested."}, "notes": ["The surface stress is rough: in our test on one face of a metal, it went from 0.8 to 1.9 N/m with the mesh and the thickness.", "The cut leaves half of one plane on each side, and a face that ends in a whole plane can have very different values.", "The cut breaks 16.6 Sr–Bi (3.39 to 3.61 Å) and 5.5 Sr–Sr (3.87 Å) bonds per nm², for the two new faces together.", "The slab is bare and stoichiometric. A learned potential (PET-OMat) chose its cut and starting positions, from which r²SCAN+rVV10 relaxed it. A reconstruction may have been missed, and no other thickness was tried.", "The values leave out spin–orbit coupling.", "The remaining notes are on the crystal's structure and ground state.", "A real form can lie above another if it is made at high pressure or temperature. DFT can also misrank two forms, as r²SCAN puts rutile above anatase, and hcp Co above bcc."], "caution": "Some of these results are doubtful; see the notes after them.", "structure": {"cell": {"a": 10.104}, "sites": [["Sr", "16c", 0.0731, 0.0731, 0.0731], ["Bi", "12a", 0.375, 0, 0.25]], "relaxed_in": "r²SCAN+rVV10", "starting_structure": "a measured one from the Crystallography Open Database", "slab": {"atoms": 28, "thickness_A": 14.3, "surface_cell": {"a": 8.75, "b": 8.75, "gamma": 109.5}}}, "values": {"surface_energy_J_per_m2": 0.7, "work_function_eV": null, "tensile_surface_stress_averaged_over_directions_N_per_m": -0.9, "outer_atoms_move_out_from_slab_middle_A": {"Sr": -0.41}}, "ground_state": {"method": "r²SCAN+rVV10", "program": "dft", "energy_above_hull_meV_per_atom": 22, "magnetic_order": "none"}, "notes_on_the_results": {"notes": ["The crystal has next to no gap, but the slab has one of 0.27 eV, and its Fermi level is taken at the middle of that. So its levels are unreliable, and aren't given as values.", "Relaxing forms new Bi–Bi bonds of 3.15 Å.", "It moves Bi atoms by up to 1.7 Å, so the values are of a face that has rearranged, and may no longer end as it was cut.", "Another cut of this face gives 0.73 J/m², as the mean of its two sides.", "The remaining notes are on the crystal's structure and ground state.", "The crystal lies 22 meV per atom above another structure of this formula, one built by analogy with a form of Sr₄As₃, in space group Pbam.", "Spin–orbit coupling takes the ground state's density of states at the Fermi level from 0.81 to 0.40 per eV per atom. So large a change may come from a sharp peak, and is then unreliable."]}, "run_times": {"this_property": ["The learned potential PET-OMat, first guess at the structure, which DFT may not use (14 atoms): 17 s on 4 vCPUs (Intel Xeon).", "The learned potential PET-OMat, screening and relaxations of candidate slabs, 3 runs (at most 112 atoms): from 53 s (1 face) to 3.7 min (8 faces) on 16 vCPUs (Intel Xeon), summing to 6.3 min.", "r²SCAN+rVV10 relaxation in a fixed cell, 5 runs (cell with vacuum): from 2.3 min (28 atoms, 25 k-points, 5 steps) to 28 min (112 atoms, 6 k-points, 15 steps) on 16 vCPUs (AMD EPYC), summing to 43 min.", "r²SCAN+rVV10 single point, 9 runs: from 66 s (14 atoms, 490 k-points) to 11 min (112 atoms, 12 k-points, cell with vacuum) on 16 vCPUs (AMD EPYC), summing to 32 min.", "r²SCAN+rVV10 single point with band energies (28 atoms, 49 k-points, bands at 20 k-points, cell with vacuum): 3.1 min on 16 vCPUs (AMD EPYC).", "Together these used 22 vCPU-hours.", "These runs were for 5 cuts of its faces together."]}}